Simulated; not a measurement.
{"formula": "CoSi(BO3)2", "space_group": "R-3", "property": "refractive index and optical absorption", "method": {"name": "r²SCAN+U by independent particles, moved to HSE06's gap, without excitons, local fields, phonons or spin–orbit coupling", "program": "dft", "known_error": "We have no test on magnets, and in our tests on 54 other crystals with direct gaps over 1.2 eV, it missed the refractive index measured below the gap by 3% on average."}, "notes": ["In a magnet one shift for all transitions is crude, and those within an ion's own shell, which colour many such crystals, are missing.", "The onsets share the error of HSE06's gap. In our tests on 44 magnetic insulators of 3d metals, HSE06 missed the measured gap, mostly an edge of absorption, by 0.7 eV on average, and was usually too wide.", "Coordinates of k are in the reciprocal axes of the conventional cell.", "The remaining notes are on the crystal's structure and ground state.", "In our tests on oxides, the gap in r²SCAN with a U missed measured ones by 0.5 eV on average, and was about as often too wide as too narrow.", "r²SCAN+U can choose the wrong magnetic order, or give one to a crystal that really has none."], "caution": "Some of these results are doubtful; see the notes after them.", "values": {"refractive_index_at_long_wavelengths": 1.78, "electronic_permittivity": 3.16, "refractive_index_at_589_nm": 1.79, "refractive_index_at_589_nm_by_polarisation": {"across c": 1.82, "along c": 1.75}, "birefringence_at_long_wavelengths": 0.067, "birefringence_at_589_nm": 0.069, "abbe_number": 70, "onset_of_direct_absorption_at_1_per_μm_eV": 5.16, "onset_above_band_gap_eV": 0.22, "onset_of_direct_absorption_at_10_per_μm_eV": 7.14, "direct_absorption_at_589_nm_per_μm": 0, "efficiency_of_an_ideal_solar_cell_0.5_μm_thick_by_direct_absorption_percent": 0.0}, "structure": {"cell": {"a": 4.502, "c": 14.082}, "sites": [["Co", "3a", 0, 0, 0], ["Si", "3b", 0, 0, 0.5], ["B", "6c", 0, 0, 0.2392], ["O", "18f", 0.0378, 0.3226, 0.241]], "relaxed_in": "r²SCAN+U (U = 2.3 eV on Co)", "starting_structure": "a guess, made by putting other elements into a structure that a learned potential had relaxed, and scaling its cell"}, "ground_state": {"method": "r²SCAN+U", "program": "dft", "energy_above_hull_meV_per_atom": 75, "magnetic_order": "ferromagnetic", "kind_of_order_is_decided_in_this_method": false}, "notes_on_the_results": {"notes": ["Every transition is moved up by 1.15 eV, which makes the least direct gap 5.02 eV, as in HSE06. The band gap in HSE06 is 4.94 eV, and without phonons nothing is absorbed between the two.", "The transition across r²SCAN+U's least direct gap, at the zone-boundary point k = (0, 0.5, 1), is forbidden or nearly so: its Kane energy 2|p|²/m is under 0.01 eV. No transition at that point up to 3.0 eV higher has a mean Kane energy of 1 eV.", "Some polarisation reaches 1 per μm at 5.13 eV, but from 5.28 to 5.82 eV none does, and only at 5.91 eV do they all. By axis, it is first reached at 5.13 eV across c and 5.91 eV along c. In between, the strongest absorption falls back to 0.00 per μm, at 5.44 eV.", "Up to 12 eV, the mean ε₂, smoothed by 0.1 eV, has peaks of 0.52 at 6.1 eV, 0.94 at 7.7 eV and 3.1 at 10.4 eV.", "A weaker band lies below the main absorption, and the onset at 1 per μm may be either's.", "The remaining notes are on the crystal's structure and ground state.", "The magnetic order is undecided, since the lowest states are too close to rank with confidence.", "The gap depends on the order: in r²SCAN+U and on the same k-points, another state, with opposed spins and no net moment, has a gap that is 0.06 eV wider."]}, "run_times": {"this_property": ["HSE06 single point with band energies (10 atoms, 4×4×4 k-mesh, bands at 2 k-points, spin-polarised): 16 s on 16 vCPUs (AMD EPYC).", "r²SCAN+U single point with independent-particle optics (10 atoms, 8×8×8 k-mesh, 61 bands, k·p interpolation between the k-points, spin-polarised): 55 s on 4 vCPUs (AMD EPYC).", "r²SCAN+U single point with independent-particle optics (10 atoms, 8×8×8 k-mesh, 1 k-point for the optics, 21 empty bands, spin-polarised): 43 s on 4 vCPUs (AMD EPYC).", "Together these used 11 vCPU-minutes."]}}